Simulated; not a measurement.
{"property": "core-level binding energies and their shifts (XPS)", "surface": "bare Ir(111)", "species": "Ti(NMe2)4 (tetrakis(dimethylamido)titanium), adsorbed whole. Its Ti is bonded to 1 Ir of the surface; 3 of its N are each bonded to 1 Ir of the surface.", "structure_from": "r²SCAN+rVV10 in our DFT code relaxed it, after a search with a learned potential. It's the lowest structure found in which the adsorbate stays whole, and its reactions, which may lead lower, weren't searched for. In that functional it lies at -3.65 eV from the clean slab and the free adsorbate.", "series": ["Core levels after adsorption of compounds of Ti on bare Ir(111), changing the ligands", "Core levels after adsorption of the compounds M(NMe2)4 on bare Ir(111), changing the central atom M", "Core levels after adsorption of Ti(NMe2)4 on the close-packed faces of bare metals, changing the metal"], "slab": "The slab was cut from the bulk crystal, with 4 atomic layers. The lowest 2 are held at the bulk's places. Here its cell has 64 Ir, Ti, 8 C, 4 N and 24 H in all, on 1.02 nm², which makes 0.98 of the added species per nm².", "definition": "A binding energy is the energy that takes one electron out of that atom's core shell, with the other electrons relaxed and the nuclei held, as in the main line of an X-ray photoelectron spectrum (XPS). It counts from the Fermi level. For a shift from a gas, the clean face's work function is added. A shift is this line less the other, so that a positive one is a higher binding energy. Its initial-state part is the change in the depth of the shell's Kohn–Sham level without a hole, and its final-state part is the rest, which is negative where the hole is better screened. Satellites, multiplets and vibrations are left out.", "method": "Plane-wave PAW DFT in VASP 6.6.1, in r²SCAN, RPBE and PBEsol, all on that one structure, with a cutoff of 450 eV, real-space projectors, Gaussian smearing of 0.15 eV, a shifted 3×3 mesh, and the Coulomb kernel cut off across the vacuum. The PAW files are Ir, Ti_sv, C, N_GW and H. Each energy is the difference of two self-consistent total energies, with and without the hole (ΔSCF). The hole is spherical and has no spin, and the rest of the core is frozen. The runs have no spin. The electron goes to the Fermi level. Our own classical correction, for a charge and its mirror image with the calculated dipole, takes out the repulsion of the hole's periodic images. Charges are Bader's, from critic2, and count the hole's own. They're only a rough guide to a shift, since a hole makes its atom's basin swell, and the border between two atoms of one element moves easily. So a species' gain of Bader electrons overstates what the hole draws from the slab, most of all where its atom is bonded to the surface. A bond here is a distance within about 0.4 Å of the sum of two covalent radii.", "scale": "The calculation gives only differences, so each functional is made to match one measured line of each element, which no shift depends on: Ti 2p3/2 at 453.8 eV from the Fermi level in titanium (as given by the X-Ray Data Booklet); N 1s at 405.52 eV in NH3 gas (as given by Jana and Herbert, 2023); C 1s at 290.84 eV in CH4 gas (as given by Wang and Chong, 2025); Ir 4f7/2 at 60.8 eV from the Fermi level in iridium (as given by the X-Ray Data Booklet).", "known_errors": "Our lab check was on faces of metals, clean and with atoms or small molecules. r²SCAN missed 19 measured shifts of the substrate's own top atoms by 0.07 eV on average, or 20% of their mean size (RPBE by 0.06 eV and PBEsol by 0.06 eV), and by 0.1 at most, and had the right sign in 15 of the 15 of 0.2 eV or more. It missed 34 binding energies by 0.20 eV on average, or 0.05% (RPBE by 0.26 eV and PBEsol by 0.27 eV), and by 0.7 at most. In a change of those from one species or surface to another it missed by 0.29 eV, or 23% of the changes' mean size. That met our own marks. It had no case like this one, with such a species on this sort of substrate, so these values' errors may be larger. A transition metal's own line in a compound is less sure: r²SCAN missed 6 measured shifts of Ti, Cr, Fe and Co between gases by 0.45 eV on average, or 18% (HSE06 by 0.30 eV). The scale of Ti is set in a metallic crystal, and carries over to other materials less well. On such scales r²SCAN's binding energies of gases were off from measurements by -0.1 to +0.1 eV for Sn, -1.2 to -0.3 eV for Ti, -1.1 to -0.3 eV for Cr, +0.3 to +0.4 eV for Fe and +0.2 to +0.9 eV for Co (at most 0.3%), and no other element was tested. A distance between such a line and another element's has that error too, and shifts between like compounds should be surer. On the molecules by which we chose the PAW files, r²SCAN's shifts differed on average from those of all-electron PySCF, whose whole core relaxes, by 0.09 eV for Ti (3%; 3 molecules; 0.10 eV in the final-state part alone), 0.04 eV for N (1%; 8 molecules; 0.02 eV in the final-state part alone) and 0.05 eV for C (1%; 10 molecules; 0.03 eV in the final-state part alone). No all-electron calculation has tested the frozen core of Ir. In tests on Al, Cu or Ru, a line moved by 0.02 eV on average and 0.07 at most with the holes twice as far apart, at the same coverage (6 holes, in PBEsol); by 0.01 eV on average and 0.02 at most with a finer k-mesh (6 holes, in PBEsol); by 0.04 eV on average and 0.14 at most with a cutoff of 600 eV and exact projectors (6 holes, in r²SCAN). At the top of a tall species the holes' distance moved one by 0.11 eV. No thicker slab of a metal was tested. No shift of a surface species from a free molecule was checked against measurements, and such a one also has the error of the face's vacuum level. The lines are for this coverage, and include the field of the species in the other cells. In three PBEsol tests outside metals, a quarter of the coverage moved a line by 0.14 to 0.37 eV, or 14 to 27% of the species' change to the vacuum level. A line also depends on its structure: bonds 0.02 Å shorter moved one molecule's Hf 4f by 0.22 eV.", "substrate": {"about": "Its own lines are of a hole in a supercell of 64 atoms of the bulk crystal, at the slab's calculated lattice. The scales' crystals have lattices of their own, so even a pure metal's line can differ a little from the one that sets its scale.", "binding_energy_eV": {"Ir 4f7/2": {"r²SCAN": 60.81, "RPBE": 60.81, "PBEsol": 60.81}}, "clean_face's_work_function_eV": {"r²SCAN": 5.56, "RPBE": 5.35, "PBEsol": 5.64}, "work_function_with_the_species_in_r²SCAN_eV": 3.4}, "lines": [{"line": "Ti 2p3/2", "atom": "Ti1", "which_is": "Ti in Ti(NMe2)4, bonded to 4 N, and to Ir of the surface", "atoms_like_it_with_itself": 1, "bond_lengths_ang": {"N": [1.99, 2.04, 2.04, 2.05], "surface Ir": [2.74]}, "height_over_the_clean_face's_outermost_heavy_atom_ang": 2.5, "doubt": "So cases with and without spin compare poorly.", "binding_energy_eV": {"RPBE": 455.11, "PBEsol": 455.04}, "shifts": [{"from": "free Ti(NMe2)4's Ti bonded to 4 N", "eV": {"r²SCAN": 0.2, "RPBE": 0.07, "PBEsol": 0.38}, "initial-state_part_in_r²SCAN_eV": 2.84, "final-state_part_in_r²SCAN_eV": -2.64}], "in_r²SCAN": {"bader_charge_without_and_with_the_hole_e": [1.93, 1.59], "species'_gain_of_bader_electrons_with_the_hole": 1.03, "correction_for_the_hole's_images_already_included_eV": 0.0}}, {"line": "N 1s", "atom": "N2", "which_is": "N in Ti(NMe2)4, bonded to 2 C and Ti, and to Ir of the surface", "atoms_like_it_with_itself": 3, "bond_lengths_ang": {"C": [1.47, 1.47], "Ti": [2.04], "surface Ir": [2.15]}, "height_over_the_clean_face's_outermost_heavy_atom_ang": 2.3, "binding_energy_eV": {"r²SCAN": 398.67, "RPBE": 398.7, "PBEsol": 398.85}, "shifts": [{"from": "free Ti(NMe2)4's N bonded to 2 C and Ti", "eV": {"r²SCAN": 1.4, "RPBE": 1.29, "PBEsol": 1.49}, "initial-state_part_in_r²SCAN_eV": 3.7, "final-state_part_in_r²SCAN_eV": -2.3}], "in_r²SCAN": {"bader_charge_without_and_with_the_hole_e": [-1.15, -1.16], "species'_gain_of_bader_electrons_with_the_hole": 0.7, "range_of_the_like_atoms'_initial-state_shifts_from_this_one_eV": [0.0, 0.05], "correction_for_the_hole's_images_already_included_eV": -0.01}}, {"line": "C 1s", "atom": "C3", "which_is": "C in Ti(NMe2)4, bonded to 3 H and N", "atoms_like_it_with_itself": 8, "bond_lengths_ang": {"H": [1.09, 1.1, 1.1], "N": [1.47]}, "height_over_the_clean_face's_outermost_heavy_atom_ang": 2.9, "binding_energy_eV": {"r²SCAN": 285.22, "RPBE": 285.2, "PBEsol": 285.15}, "shifts": [{"from": "free Ti(NMe2)4's C bonded to 3 H and N (the mean of 8 such atoms, at 290.83 eV in r²SCAN, which lie from 290.77 to 290.88)", "eV": {"r²SCAN": -0.04, "RPBE": -0.2, "PBEsol": -0.01}, "initial-state_part_in_r²SCAN_eV": 2.19, "final-state_part_in_r²SCAN_eV": -2.23}], "in_r²SCAN": {"bader_charge_without_and_with_the_hole_e": [0.28, -0.81], "species'_gain_of_bader_electrons_with_the_hole": 0.58, "range_of_the_like_atoms'_initial-state_shifts_from_this_one_eV": [-0.11, 0.09], "correction_for_the_hole's_images_already_included_eV": -0.02}}, {"line": "N 1s", "atom": "N4", "which_is": "N in Ti(NMe2)4, bonded to 2 C and Ti", "atoms_like_it_with_itself": 1, "bond_lengths_ang": {"C": [1.44, 1.45], "Ti": [1.99]}, "height_over_the_clean_face's_outermost_heavy_atom_ang": 4.5, "doubt": "With a hole in every cell the work function is under 2 eV, so the species probably draws too many electrons. In one such test, putting the holes twice as far apart cut those by 30%, and the line by 0.11 eV. The hole draws much of an electron from the slab, although it lies over 4 Å above the surface. That state may be weak in a spectrum, whose main line would then lie higher.", "binding_energy_eV": {"r²SCAN": 397.71, "RPBE": 397.7, "PBEsol": 397.87}, "shifts": [{"from": "free Ti(NMe2)4's N bonded to 2 C and Ti", "eV": {"r²SCAN": 0.44, "RPBE": 0.29, "PBEsol": 0.52}, "initial-state_part_in_r²SCAN_eV": 2.21, "final-state_part_in_r²SCAN_eV": -1.77}], "in_r²SCAN": {"bader_charge_without_and_with_the_hole_e": [-1.24, -1.17], "species'_gain_of_bader_electrons_with_the_hole": 0.75, "correction_for_the_hole's_images_already_included_eV": -0.13}}, {"line": "Ir 4f7/2", "atom": "Ir5", "which_is": "surface Ir bonded to 9 Ir, and to N and Ti of the species", "atoms_like_it_with_itself": 1, "bond_lengths_ang": {"Ir": "2.70 to 2.84", "species N": [2.16], "species Ti": [2.74]}, "height_over_the_clean_face's_outermost_heavy_atom_ang": 0.2, "binding_energy_eV": {"r²SCAN": 60.67, "RPBE": 60.66, "PBEsol": 60.66}, "shifts": [{"from": "the substrate's own line", "eV": {"r²SCAN": -0.13, "RPBE": -0.15, "PBEsol": -0.14}, "initial-state_part_in_r²SCAN_eV": -0.27, "final-state_part_in_r²SCAN_eV": 0.14}], "in_r²SCAN": {"bader_charge_without_and_with_the_hole_e": [-0.03, -0.16], "correction_for_the_hole's_images_already_included_eV": 0.0}}, {"line": "Ir 4f7/2", "atom": "Ir6", "which_is": "surface Ir bonded to 9 Ir, and to N of the species", "atoms_like_it_with_itself": 2, "bond_lengths_ang": {"Ir": "2.69 to 2.84", "species N": [2.15]}, "height_over_the_clean_face's_outermost_heavy_atom_ang": 0.2, "binding_energy_eV": {"r²SCAN": 60.69, "RPBE": 60.68, "PBEsol": 60.68}, "shifts": [{"from": "the substrate's own line", "eV": {"r²SCAN": -0.12, "RPBE": -0.13, "PBEsol": -0.12}, "initial-state_part_in_r²SCAN_eV": -0.24, "final-state_part_in_r²SCAN_eV": 0.12}], "in_r²SCAN": {"bader_charge_without_and_with_the_hole_e": [0.01, -0.13], "correction_for_the_hole's_images_already_included_eV": 0.0}}], "agreement_of_the_functionals": {"shifts_whose_sign_they_agree_on": 4, "shifts_whose_sign_they_disagree_on": 0, "other_shifts_within_0.1_eV_of_zero_in_one_or_more": 2, "their_mean_span": "0.16 eV, or 41% of the shifts' mean size"}, "clean_face's_top_atoms'_binding_energies_in_r²SCAN_eV": ["Ir bonded to 9 Ir, 0.0 Å deep: 60.34", "Ir bonded to 12 Ir, 2.2 Å deep: 60.96"], "structure": {"about": "In Å, with z along the outward normal. The atoms with lines are numbered, and the rest of the species and the slab's nearest atoms follow.", "cell_ang": [[10.844, 0.0, 0.0], [-5.422, 9.391, 0.0], [0.0, 0.0, 23.0]], "atoms": ["Ti1 0.00 0.00 0.00", "N2 0.02 2.03 -0.15", "C3 -1.17 2.67 0.42", "N4 0.00 0.00 1.99", "Ir5 -1.38 -0.80 -2.22", "Ir6 0.02 1.65 -2.27", "C 1.09 0.64 2.68", "C -0.88 -0.53 3.01", "H 0.73 1.45 3.34", "H 1.63 -0.07 3.34", "H 1.82 1.07 2.01", "H -0.35 -1.26 3.65", "H -1.75 -1.04 2.59", "H -1.25 0.26 3.67", "C 1.16 2.82 0.32", "H 1.08 2.99 1.40", "H 2.12 2.36 0.08", "H 1.15 3.82 -0.16", "H -1.13 2.60 1.51", "H -2.08 2.22 0.05", "H -1.20 3.73 0.12", "C 1.73 -2.35 0.42", "N 1.77 -1.00 -0.15", "C 3.02 -0.40 0.33", "H 0.88 -2.92 0.04", "H 1.68 -2.28 1.51", "H 2.63 -2.91 0.13", "H 3.10 0.65 0.08", "H 3.11 -0.54 1.41", "H 3.88 -0.91 -0.14", "C -3.01 -0.38 0.35", "N -1.77 -1.02 -0.11", "C -1.84 -2.42 0.34", "H -3.09 -0.43 1.44", "H -3.07 0.65 0.03", "H -3.88 -0.90 -0.08", "H -2.72 -2.91 -0.11", "H -0.97 -2.99 0.04", "H -1.96 -2.47 1.43", "Ir 1.45 -0.81 -2.27", "Ir 1.39 3.95 -2.51", "Ir -6.72 -0.78 -2.51", "Ir -2.70 -3.14 -2.51", "Ir -4.07 -0.78 -2.51", "Ir -1.34 3.96 -2.51", "Ir -2.66 6.25 -2.51", "Ir 0.03 -3.16 -2.50", "Ir -2.72 1.60 -2.49", "Ir 2.77 1.60 -2.50", "Ir 0.03 0.01 -4.53", "Ir -1.31 2.34 -4.63", "Ir 1.37 2.34 -4.64", "Ir -1.32 -2.31 -4.63", "Ir -2.66 0.01 -4.63", "Ir 0.03 6.27 -2.49", "Ir 5.44 1.59 -2.49", "Ir 4.10 3.92 -2.49"]}, "run_times": ["the ground state of a slab in VASP, in PBEsol and then RPBE and then r²SCAN (101 atoms): 2,985 s on 16 vCPUs (AMD EPYC).", "a core hole of a slab in VASP, in PBEsol and then RPBE and then r²SCAN, 6 runs (101 atoms): 1,649 to 3,577 s each on 16 vCPUs (AMD EPYC, Intel Xeon)."]}